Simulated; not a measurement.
{"formula": "Fe5Co", "space_group": "P4/mmm", "property": "relaxed structure and formation energy", "method": {"name": "r²SCAN", "program": "dft", "known_error": "On magnetic metals in our tests, it missed measured formation enthalpies by 0.08 eV per atom and volumes by 2% on average. Its competing phases and elements may have used any of our builds. Put on one zero, their energies agreed within 0.13 meV per atom in nine of ten, but about one magnetic run in fifty ended in another state."}, "notes": ["A learned potential took the relaxation's first steps, and DFT finished it. No distortion of lower symmetry was looked for, except any that an order of spins or orbitals brings, so the crystal may be unstable against one.", "The hull is built from a list of measured and predicted phases of these elements, in the same method. Most of those were relaxed by a learned potential and then loosely by DFT, which in a few left the potential's cell as it was.", "In our tests the cohesive energies of 22 transition metals missed by 0.4 eV per atom on average, and a compound carries its elements' errors in proportion.", "The states at the Fermi level are averaged over about 0.1 eV.", "A label such as Fe1 counts that element's sites, in the structure's order.", "The formation energy is relative to ferromagnetic bcc Fe and ferromagnetic fcc Co (lower in r²SCAN than its usual form).", "r²SCAN puts the magnetic metals Cr, Fe and Co too low in energy beside many of their compounds, so one that has been made can seem unstable, most of all where that element is among its competing phases. In our tests, the formation energies of CoSb, Co₂P, Zr₂Co, HfCo₂, FeGe, FeSi and Cr₃Si lay about 0.1 to 0.2 eV per atom above measured ones, but those of Pt's alloys with Cr or Fe (CrPt₃, FePt, FePt₃ and Fe₃Pt) lay about as far below.", "r²SCAN can give a metal moments that are too large, or that the real one lacks, and can choose the wrong order."], "caution": "Some of these results are doubtful; see the notes after them.", "structure": {"cell": {"a": 2.839, "c": 8.613}, "sites": [["Fe", "1a", 0, 0, 0], ["Fe", "2g", 0, 0, 0.3374], ["Fe", "2h", 0.5, 0.5, 0.1666], ["Co", "1d", 0.5, 0.5, 0.5]], "relaxed_in": "r²SCAN", "before_relaxation": {"source": "a calculated one from the Alexandria database", "space_group": "P4/mmm", "cell": {"a": 2.836, "c": 8.599}, "sites": [["Fe", "1a", 0, 0, 0], ["Fe", "2g", 0, 0, 0.3349], ["Fe", "2h", 0.5, 0.5, 0.1663], ["Co", "1d", 0.5, 0.5, 0.5]]}}, "values": {"formation_energy_eV_per_atom": -0.089, "energy_above_hull_meV_per_atom": 1, "cohesive_energy_eV_per_atom": 4.76, "band_gap_eV": 0.0, "states_at_fermi_level_per_eV_per_atom": 0.53, "unenhanced_sommerfeld_coefficient_mJ_per_K2_per_mol_of_atoms": 1.26, "density_g_per_cm3": 8.09, "volume_Å3_per_atom": 11.57, "magnetic_order": "ferromagnetic", "kind_of_order_is_decided_in_this_method": true, "net_moment_μB_per_formula_unit": 15.1, "dimensions_of_bonding": 3, "is_polar": false, "nearest_neighbours_Å": {"Fe–Co": 2.45, "Fe–Fe": 2.47}, "neighbours": {"Fe1": "14 Fe (8 at 2.47, 4 at 2.84 and 2 at 2.91 Å)", "Fe2": "4 Co at 2.45 Å and 10 Fe (4 at 2.49 and 6 at 2.80 to 2.91 Å)", "Fe3": "13 Fe (8 at 2.47 to 2.49 and 5 at 2.84 to 2.87 Å) and 1 Co at 2.87 Å", "Co": "10 Fe (8 at 2.45 and 2 at 2.87 Å) and 4 Co at 2.84 Å"}, "lowest_mixture_of_other_formulas": [{"formula": "Fe4Co", "space_group": "I4/mmm", "share_of_atoms": 0.833, "formation_energy_eV_per_atom": -0.109, "structure_is_from": "Alexandria"}, {"formula": "Fe", "share_of_atoms": 0.167}], "energy_above_that_mixture_meV_per_atom": 1}, "notes_on_the_results": {"notes": ["Another structure of this formula, one from Alexandria in space group Cmmm, lies 4 meV per atom above the crystal, which counts as a tie, and has nearly the same volume."]}, "run_times": {"relaxation_and_ground_state": ["The learned potential PET-OMat, first guess at the structure, which DFT may not use (6 atoms): 9 s on 4 vCPUs (AMD EPYC).", "r²SCAN single point, 26 runs: from 7 s (6 atoms, 128 k-points, spin-polarised) to 30 s (12 atoms, 300 k-points, spin-polarised, light settings) on 4 vCPUs (AMD EPYC), summing to 7.8 min.", "r²SCAN single point, 5 runs (12 atoms, spin-polarised): from 10 s to 14 s (both of those: 400 k-points, light settings) on 16 vCPUs (AMD EPYC), summing to 60 s.", "r²SCAN relaxation, 5 runs (spin-polarised): from 9 s (6 atoms, 588 k-points, 5 steps) to 33 s (12 atoms, 320 k-points, 7 steps) on 16 vCPUs (AMD EPYC), summing to 98 s.", "r²SCAN single point, 2 runs (6 atoms, 588 k-points, spin-polarised, light settings): 70 s to 4.2 min each on 4 vCPUs (AMD EPYC).", "r²SCAN single point with band energies (6 atoms, 1,152 k-points, bands at 288 k-points, spin-polarised): 14 s on 16 vCPUs (AMD EPYC).", "Together these used 99 vCPU-minutes."]}}